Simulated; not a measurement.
{"formula": "C14H24N6Rb2", "space_group": "P-1", "property": "orbital make-up of the electronic states", "method": {"name": "r²SCAN+rVV10, with Löwdin's projections of the states", "program": "our DFT code", "known_error": "In our tests on 61 crystals, our DFT code and VASP agreed within 0.05 eV on a centre and 1 point on a share nine times in ten, but another choice of orbitals often changes a share by 10 to 60% of itself, and typically moves a centre by 0.1 eV, or by 0.3 for an early metal's d and 0.7 for a metal's p."}, "notes": ["Our DFT code projects the states on free atoms' orbitals, made orthogonal by Löwdin's method, and our own script averages over energy, so counts and shares are approximate.", "A shell's centre is the mean energy of the middle 80% of its filled states, over all its element's atoms, and its marks are the means around their 10% and 90% points. Its count includes its share of the bonds, so a formally empty shell has one too.", "Energies are from the valence-band top, and states are counted down to −12 eV, or −17 for Rb 4p. A shell may have gaps between its marks, so its centre is a mean and needn't be a level. Weight in a distant band can pull a mark far out, and the centre too.", "The shares of the highest filled and the lowest empty state are means over any states that are degenerate with them. Those within 0.3 eV can differ, since a flatter band nearby can outweigh that state.", "The rest of the states lies in shells that aren't named, such as most elements' outer s, or in no orbital, as between the atoms. Most metals' empty p shells aren't projected on, so their neighbours' counts and shares take in part of that weight.", "These states are calculated without spin–orbit coupling, which would split Rb 4p."], "caution": "Some of these results are doubtful; see the notes after them.", "values": {"filled_shells": {"Rb 4p": {"electrons_per_atom": 6.0, "centre_eV": -12.54, "lower_mark_eV": -12.9, "upper_mark_eV": -11.9}, "C 2p": {"electrons_per_atom": 2.6, "centre_eV": -7.2, "lower_mark_eV": -10.2, "upper_mark_eV": -3.4}, "N 2p": {"electrons_per_atom": 3.7, "centre_eV": -6.65, "lower_mark_eV": -10.4, "upper_mark_eV": -3.7}, "H 1s": {"electrons_per_atom": 0.5, "centre_eV": -8.22, "lower_mark_eV": -10.5, "upper_mark_eV": -5.3}}, "shares_within_0.3_eV_of_the_valence_band_top_percent": {"C 2p": 72, "N 2p": 22, "H 1s": 1, "the rest": 6}, "shares_within_0.3_eV_of_the_conduction_band_bottom_percent": {"C 2p": 69, "N 2p": 18, "H 1s": 3, "the rest": 10}, "shares_of_the_highest_filled_state_percent": {"C 2p": 73, "N 2p": 22, "H 1s": 1, "the rest": 4}, "shares_of_the_lowest_empty_state_percent": {"C 2p": 68, "N 2p": 18, "H 1s": 3, "the rest": 11}}, "structure": {"cell": {"a": 6.09, "b": 7.524, "c": 9.383, "alpha": 97.3, "beta": 98.8, "gamma": 104.29}, "sites": [["Rb", "2i", 0.0435, 0.2368, 0.0239], ["C", "2i", 0.1657, 0.5042, 0.7341], ["C", "2i", 0.1897, 0.9862, 0.3473], ["C", "2i", 0.2515, 0.4164, 0.6242], ["C", "2i", 0.3951, 0.1124, 0.3034], ["C", "2i", 0.4406, 0.5975, 0.1852], ["C", "2i", 0.4556, 0.4863, 0.9253], ["C", "2i", 0.4624, 0.3705, 0.6694], ["N", "2i", 0.0323, -0.002, 0.7298], ["N", "2i", 0.2546, 0.544, 0.8768], ["N", "2i", 0.4112, 0.0558, 0.1503], ["H", "2i", 0.0077, 0.5463, 0.7024], ["H", "2i", 0.0639, 0.8803, 0.6813], ["H", "2i", 0.1603, 0.105, 0.7129], ["H", "2i", 0.1693, 0.3962, 0.5105], ["H", "2i", 0.2082, 0.018, 0.4668], ["H", "2i", 0.1926, 0.8409, 0.3212], ["H", "2i", 0.2786, 0.6296, 0.1509], ["H", "2i", 0.3813, 0.2559, 0.3169], ["H", "2i", 0.4709, 0.9404, 0.1432], ["H", "2i", 0.4485, 0.8848, 0.6191], ["H", "2i", 0.4516, 0.6858, 0.4115], ["H", "2i", 0.4661, 0.8418, 0.8771]], "relaxed_in": "r²SCAN+rVV10", "starting_structure": "a measured one from the Crystallography Open Database"}, "ground_state": {"method": "r²SCAN+rVV10", "program": "our DFT code", "energy_above_hull_meV_per_atom": 134, "magnetic_order": "none"}, "notes_on_the_results": {"notes": ["What a shell has below the lowest energy that is counted, as in the 2s bands of N, O and F, is left out, so its count can be short. That limit may run through a band here, so the marks and centres of C 2p, N 2p and H 1s may depend on it.", "The highest energy at which Rb 4p holds most of the states is −12.09 eV, and the next band begins 1.05 eV above that.", "The remaining notes are on the crystal's structure and ground state.", "Its volume ends 5% smaller than in the measured structure from which it began. The calculation leaves out thermal and zero-point expansion.", "At its size, the gap in r²SCAN+rVV10 is typically 20 to 40% too narrow, by our tests, and can be under half the real one."]}, "run_times": {"this_property": ["Our DFT code, r²SCAN+rVV10 single point with density of states (46 atoms, 80 k-points, 480-point k-mesh for the density of states): 93 s on 16 vCPUs (AMD EPYC)."]}}